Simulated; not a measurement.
{"formula": "Si2ON2", "space_group": "Cmc2_1", "property": "point defect", "of": {"defect": "Sn on Si's site"}, "method": {"name": "HSE06 supercell at one k-point, with the atoms relaxed from where r²SCAN left them after a search in PBEsol, and corrected for its size, with r²SCAN's changes of energy in a larger supercell of 160 atoms", "program": "VASP 6.6.1, with our DFT code for the band gap and the permittivities, and pydefect 0.10.1 for the correction", "known_error": "This sort of defect wasn't checked systematically, but donors' levels deeper than 0.1 eV were 0.3 eV from measured ones on average, and anion vacancies' 0.5 eV; it binds localised holes less deeply than our study in r²SCAN, by up to 2 eV in the widest gaps; those tests had no larger supercell and no relaxation in the hybrid. This method failed a later check on impurities of many sorts, though it would have passed without the cases in Ge. It missed 11 of 52 measured levels, and we allowed at most a fifth. With each missed one put at a band edge, it was off by 17% of the gap on average, and a guess of mid-gap by 24%. That leaves out 54 more, which it hadn't settled or hadn't been run for. Of the 33 in hosts other than Ge it missed 2, and was off by 9%, against that guess's 24%."}, "notes": ["Charges from +2 to −4 were calculated, in a supercell of 80 atoms whose images lie 10.5 Å apart. There, at one mean-value k-point, away from Γ, VASP relaxed 44 defect structures with PBEsol, and then, with r²SCAN, the best at each charge that the defect held. A relaxation stops, often at its first step in the second functional, once it is predicted to gain under 4 meV more in the first or 8 meV in the second, and that gain is counted. One that runs out of steps may have up to 50 meV left. The size correction (after Kumagai and Oba) uses a static permittivity of 5.3 to 6.4 by axis.", "An electron that might trap itself beside it wasn't sought.", "The remaining notes are on the crystal's structure and ground state.", "The gap in r²SCAN is typically 20 to 30% too narrow, by our tests."], "caution": "Some of these results are doubtful; see the notes after them.", "values": {"stable_charges": null, "transition_levels": null}, "structure": {"cell": {"a": 8.885, "b": 5.501, "c": 4.856}, "sites": [["Si", "8b", 0.1768, 0.1506, 0], ["O", "4a", 0, 0.2108, 0.0513], ["N", "8b", 0.2183, 0.1241, 0.6552]], "relaxed_in": "r²SCAN", "starting_structure": "a measured one from the Crystallography Open Database"}, "ground_state": {"method": "r²SCAN", "program": "our DFT code", "energy_above_hull_meV_per_atom": 0, "magnetic_order": "none"}, "notes_on_the_results": {"notes": ["VASP then relaxed the perfect cell and eight of the defect's structures in HSE06, on the same lattice. The perfect cell's atoms moved by up to 0.03 Å, which gained 0.02 eV, and the defect's structures were given the same moves beforehand. The valence-band top is the perfect cell's highest level, moved by r²SCAN's step from its k-point to the true top. The gap of 6.59 eV is HSE06's by our DFT code on r²SCAN's structure, less the 0.02 eV by which relaxing narrowed it at the cell's k-point.", "With r²SCAN, VASP also relaxed the states that are stable or nearly so in a larger supercell, of 160 atoms whose images lie 13.2 Å apart, and corrected them likewise. That changed their energies by −0.08 eV at +1, −0.07 eV at 0, −0.02 eV at −1, −0.02 eV at −2, +0.14 eV at −3 and +0.16 eV at −4. HSE06 wasn't run in that cell, and its energies at those charges are given the same changes.", "Its levels in HSE06 aren't settled, since the study in r²SCAN, with self-interaction taken out, traps a hole on it, and the hybrid binds it less than that study does, and by under 0.6 eV if at all, starting from a structure from that study.", "Counting from the valence-band top, the study from r²SCAN's energies, in HSE06's gap of 6.61 eV on r²SCAN's structure, has (+1/0) at 0.41 eV; (0/−2) at 4.74 eV. That study's energy at a charge of +1 isn't plain r²SCAN's, whose self-interaction tends to spread a carrier. The trapped hole's energy is taken from its orbital, as calculated in the same structure without that carrier.", "These further numbers aren't settled. By HSE06's own states, at +2, +1, 0, −1, −2, −3 and −4, (+1/0) lies 0.15 eV inside the valence band, and (0/−2) lies 1.84 eV below the conduction-band bottom.", "This defect has settled charges or levels only in r²SCAN, so no other functional confirms them. The defect wasn't calculated in DD-RSH-CAM.", "Across a series of dopants on Si's site in this crystal, r²SCAN, HSE06 and DD-RSH-CAM mostly agree on the trend of the levels that all three give as values. Among 9 dopants, 36 pairs of those levels have the same charges and lie at least 5% of the gap apart in some functional, and all three put 34 of these pairs in the same order. That leaves out any level that one of them doesn't settle, on which they may agree less. On whether a dopant can turn positive, negative, both or neither anywhere in the gap, they agree for 6 of the 7 whose stable charges all three give."]}, "run_times": {"this_property": ["Our DFT code, r²SCAN single point (10 atoms, 72 k-points): 4 s on 4 vCPUs (AMD EPYC).", "Our DFT code, HSE06 single point with band energies (10 atoms, 60 k-points, bands at 2 k-points): 28 s on 16 vCPUs (AMD EPYC).", "Our DFT code, r²SCAN single point with band energies (10 atoms, 180 k-points, bands at 4 k-points): 5 s on 4 vCPUs (AMD EPYC).", "Our DFT code, r²SCAN DFPT Γ-point phonons, permittivity and Born charges with their ground state (10 atoms, 72 k-points, further k-points of its own for the field's response): 14 s on 16 vCPUs (AMD EPYC).", "pydefect, finite-size charge corrections, 62 runs: 1 to 3 s each on 4 vCPUs, summing to 2.1 min.", "Its runs, timed or not, include those on the perfect crystal, and the semilocal search for the defect's structures."]}}